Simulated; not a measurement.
{"formula": "W2RuB2", "space_group": "Immm", "property": "magnetic ground state among collinear orders", "method": {"name": "r²SCAN", "program": "dft", "known_error": "On metals with no moment on V to Ni or in an f shell in our tests, it told rightly whether a magnet has a net moment or is an antiferromagnet in 4 of 7, gave moments to 7 of 18 that have no magnetic order, and made weak magnets' moments several times too large. Its competing phases and elements may have used any of our builds. Put on one zero, their energies agreed within 0.13 meV per atom in nine of ten, but about one magnetic run in fifty ended in another state."}, "notes": ["The moments are spins alone, and a site's is that within a sphere whose radius is about 0.4 of its atom's shortest bond.", "The values with spin–orbit coupling rest on a further run, with no atom moved and the spins started along c. All the others leave it out."], "caution": "Some of these results are doubtful; see the notes after them.", "values": {"magnetic_order": "antiferromagnetic", "kind_of_order_is_decided_in_this_method": true, "net_moment_μB_per_formula_unit": 0.0, "site_moments_μB": {"Ru": [0.25, -0.25]}, "with_spin_orbit": {"sizes_of_spin_moments_μB": {"Ru": 0.24}}, "without_it_on_the_same_k_points": {"sizes_of_spin_moments_μB": {"Ru": 0.25}}, "list_of_orders": [{"order": "the ground state's order (spins opposed in half of the Ru–Ru pairs at 4.69 Å)", "energy_meV_per_magnetic_atom": -3.7}, {"order": "spins opposed in all of the Ru–Ru pairs at 4.69 Å", "energy_meV_per_magnetic_atom": -3.4}, {"order": "parallel spins", "energy_meV_per_magnetic_atom": 0}, {"order": "no moments", "energy_meV_per_magnetic_atom": 10.1}]}, "structure": {"cell": {"a": 3.118, "b": 4.808, "c": 7.432}, "sites": [["W", "4i", 0, 0, 0.304], ["Ru", "2b", 0, 0.5, 0.5], ["B", "4g", 0, 0.3154, 0]], "relaxed_in": "r²SCAN", "starting_structure": "a calculated one from the Alexandria database"}, "ground_state": {"method": "r²SCAN", "program": "dft", "energy_above_hull_meV_per_atom": 18}, "notes_on_the_results": {"notes": ["By their coarse meshes of k-points, the list's energies can be several meV off.", "The crystal lies 18 meV per atom above another structure of this formula, one built by analogy with a form of Mo₂RuB₂, in space group Pnnm.", "Spins are parallel out to 3.12 Å, and opposed in half of the Ru–Ru pairs at 4.69 Å and in all at 4.81 Å. The spins form alternating (011) layers, 4.0 Å apart. DFT often gives a metal weak moments that the real one lacks, so this one's may not be real.", "This is the lowest state found from six collinear starts. The list's distances and energies, per Ru, are from rougher runs with fewer k-points, on the structure relaxed from parallel spins. With the two compared states relaxed and with the full k-points, this state lies 4.4 meV per Ru below parallel spins."]}}